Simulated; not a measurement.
{"formula": "GeIrSe", "space_group": "P2_1", "property": "point defect", "of": {"defect": "Ir vacancy", "site": ["Ir", "2a", 0.2771, 0.64, 0.0442]}, "method": {"name": "r²SCAN supercell at one k-point, searched from several starting structures in PBEsol, corrected for its size, and set against HSE06's band edges", "program": "VASP 6.6.1, with our DFT code for the band edges and the permittivity, and pydefect 0.10.1 for the correction"}, "notes": ["This method has missed carriers that trap themselves on low-spin Co in its oxides, so it may miss one on Ir here, and a level near a band edge may in truth be deeper.", "The remaining notes are on the crystal's structure and ground state.", "With spin–orbit coupling a gap in r²SCAN is usually too narrow, so it needn't be nearer the real one than the gap without."], "caution": "Some of these results are doubtful; see the notes after them.", "values": {"host_band_gap_eV": 1.35, "stable_charges": null, "transition_levels": [{"charges": "0/-1", "above_valence_band_eV": null, "below_conduction_band_eV": null}], "formation_energy_with_fermi_level_at_valence_band_top_eV": {"0": null, "-1": 3.87, "-2": 5.28, "-3": 6.83}, "formation_energy_with_fermi_level_in_mid_gap_eV": null, "growth_for_these_energies": {"favours_the_defect": "most", "chemical_potentials_from_elements_at_0_K_eV": {"Ir": 0.0}, "in_equilibrium_with": ["elemental Ir"]}, "unpaired_electrons": {"0": 1, "-1": 0}}, "structure": {"cell": {"a": 6.167, "b": 6.13, "c": 6.267, "beta": 113.92}, "sites": [["Ge", "2a", 0.1481, 0, 0.1285], ["Ge", "2a", 0.345, 0.494, 0.4279], ["Ir", "2a", 0.2708, 0.139, 0.5432], ["Ir", "2a", 0.2771, 0.64, 0.0442], ["Se", "2a", 0.1539, 0.7529, 0.6243], ["Se", "2a", 0.3368, 0.2591, 0.9382]], "relaxed_in": "r²SCAN", "starting_structure": "a calculated one from the Alexandria database"}, "ground_state": {"method": "r²SCAN", "program": "our DFT code", "energy_above_hull_meV_per_atom": 43, "magnetic_order": "none"}, "notes_on_the_results": {"notes": ["Charges from +3 to −3 were calculated, in a supercell of 72 atoms whose images lie 11.5 Å apart. There, at one mean-value k-point, away from Γ, VASP relaxed 20 defect structures with PBEsol, and then, with r²SCAN, the best at each charge that the defect held. A relaxation stops, often at its first step in the second functional, once it is predicted to gain under 4 meV more in the first or 8 meV in the second, and that gain is counted. One that runs out of steps may have up to 50 meV left. The size correction (after Kumagai and Oba) uses a static permittivity of 24 to 25 by axis. Of two sites it is on the one that is lowest at a charge of +1, by 0.02 eV in PBEsol. Its other charges were started only there, and on another site its levels may differ.", "Aligned by the mean electrostatic potential, HSE06's valence-band top lies 0.24 eV below r²SCAN's, and its conduction-band bottom 0.16 eV above r²SCAN's, whose gap is 0.96 eV with the supercell's settings. These values leave out spin–orbit coupling, which narrows the ground state's gap by 0.14 eV. Unless it is said below, a deep level stays put while those edges move, so its depth changes by that edge's shift.", "At a charge of +2 the hole has a wide orbital made of the band's own states, so that hole's energy is counted from the valence-band top, and moves with it from r²SCAN to HSE06.", "At a charge of +1, its 3 nearest Ge (at first 2.44 to 2.55 Å away) move by 0.1 to 0.5 Å outwards, its 3 nearest Se (at first 2.45 to 2.52 Å away) move about 0.1 Å inwards, and its nearest Ir (at first 2.93 Å away) moves about 0.05 Å outwards. At a charge of +2, with one unpaired electron and 41% of the atoms' spin on two Se, its 3 nearest Ge (at first 2.44 to 2.55 Å away) move by 0.2 to 0.5 Å outwards, its 3 nearest Se (at first 2.45 to 2.52 Å away) move about 0.05 Å inwards, and its nearest Ir (at first 2.93 Å away) moves about 0.05 Å outwards. At a charge of −1, its 3 nearest Ge (at first 2.44 to 2.55 Å away) move about 0.05 Å outwards, its 3 nearest Se (at first 2.45 to 2.52 Å away) move about 0.1 Å inwards, and its nearest Ir (at first 2.93 Å away) moves about 0.1 Å outwards.", "These energies put the crystal 2 meV per atom above its competing phases of other formulas, which is within the functional's error, so it is taken as level with them, which narrows the chemical potentials' range or fixes them.", "The following capture's numbers are only for information, and aren't settled, since the energy of one of its two charges isn't. At a charge of 0 the defect can capture an electron from the conduction-band bottom, which frees 0.89 eV. The atoms then move, by 1.2 amu^½ Å in mass-weighted distance, and give 0.07 eV to phonons, so the emission peaks at 0.83 eV. Of that relaxation, 0.02 eV is the correction for the cell's size, mostly for the ions' polarisation beyond it. The motion and its forces are only those within the cell. They relax too little within the cell for the phonons' energy to be told from noise, but by a classical estimate the band is 0.14 eV wide at half its height at 300 K. As it came, that energy is 21 meV, for a Huang–Rhys factor of 3.1, which is only for information. The two states' parabolas cross 2.6 eV up, which is the classical barrier to capture without light. Any error in HSE06's gap passes into these energies. This capture is at the level (0/−1), 0.46 eV above the valence-band top and 0.89 eV below the conduction-band bottom. That isn't among the levels above, since the state at a charge of 0 misses being stable by 0.24 eV where it comes nearest. In that state, with one unpaired electron and 33% of the atoms' spin on two Se, its 3 nearest Ge (at first 2.44 to 2.55 Å away) move by up to 0.2 Å outwards, its 3 nearest Se (at first 2.45 to 2.52 Å away) move about 0.05 Å inwards, and its nearest Ir (at first 2.93 Å away) moves about 0.05 Å outwards.", "The charge 0 misses being stable by 0.24 eV. But its hole is taken to move with the valence-band top from r²SCAN to HSE06, which adds 0.24 eV, while those at +1 aren't, in much the same structure. So it may be stable, and its energy and levels aren't settled. A separate search, for the crystal's doping limits, found this defect lower, with a formation energy at the valence-band top of 3.63 eV at a charge of −1, 4.97 eV at −2 and 6.42 eV at −3, though perhaps on another site. So a stable charge or a level may be missing or wrong here. Whether a charge more positive than 0 is stable isn't known, since that turns on an energy that this method can't give.", "These numbers aren't settled, and are only for information. The charges that came out stable are +2, +1 and −1. With the Fermi level at the valence-band top, the formation energy came out at 2.41 eV at a charge of +3, 2.30 eV at +2, 2.47 eV at +1 and 3.41 eV at 0. Counted from the valence-band top, the runs put the level (+2/+1) at 0.17 eV and the level (+1/−1) at 0.70 eV. In mid-gap the formation energy came out at 3.14 eV.", "At a charge of −2 and −3, where it isn't stable, the last carriers may be the band's own, which only so small a cell holds near the defect.", "The remaining notes are on the crystal's structure and ground state.", "The crystal lies 43 meV per atom above another structure of this formula, one built by analogy with a form of IrGeAs, in space group P2_1/c.", "At its size, the gap in r²SCAN is typically 20 to 40% too narrow, by our tests, and can be under half the real one."], "on_the_method": {"known_error": "This sort of defect wasn't checked systematically, but donors' levels deeper than 0.1 eV were 0.4 eV from measured ones on average, and anion vacancies' 0.6 eV; formation energies were 0.5 eV off for Schottky and Frenkel pairs, nearly all in halides, and a like calculation of neutral oxygen vacancies was 0.8 eV off."}}, "run_times": {"this_property": ["Our DFT code, r²SCAN single point (12 atoms, 48 k-points): 11 s on 4 vCPUs (AMD EPYC).", "Our DFT code, HSE06 single point with band energies (12 atoms, 72 k-points, bands at 7 k-points): 3.8 min on 16 vCPUs (AMD EPYC).", "Our DFT code, r²SCAN single point with band energies (12 atoms, 96 k-points, bands at 4 k-points): 20 s on 4 vCPUs (AMD EPYC).", "Our DFT code, r²SCAN DFPT Γ-point phonons, permittivity and Born charges with their ground state (12 atoms, 5×5×5 k-mesh, further k-points of its own for the field's response): 2.1 min on 16 vCPUs (AMD EPYC).", "pydefect, finite-size charge corrections, 27 runs: 2 to 4 s each on 4 vCPUs, summing to 78 s.", "Its runs, timed or not, include those on the perfect crystal, and any on an element, but not those behind its hull of competing phases."]}}